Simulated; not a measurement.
{"formula": "SrIrF5", "space_group": "C2/c", "property": "refractive index and optical absorption", "method": {"name": "r²SCAN by independent particles, moved to HSE06's gap, without excitons, local fields, phonons or spin–orbit coupling", "program": "dft", "known_error": "In our tests on 54 crystals with direct gaps over 1.2 eV, it missed the refractive index measured below the gap by 3% on average, while Abbe numbers were about a quarter too high, and absorption near the edge was often only half the measured."}, "notes": ["If this gap lies between the filled and the empty d levels of Ir, excitations within that shell can absorb light far below it.", "The onsets share the error of HSE06's gap. We have no test on such crystals, and in our tests on nine compounds of Pd, Pt or Ir without moments, none an oxide, fluoride or chloride, HSE06 missed the measured gap by 0.3 eV on average, either way.", "Coordinates of k are in the reciprocal axes of the conventional cell.", "The remaining notes are on the crystal's structure and ground state.", "In our tests on compounds of Rh, Ir, Pd, Pt or Au with oxygen or a halogen, the gap in r²SCAN was typically 30 to 50% narrower than HSE06's, which may itself be too wide.", "With spin–orbit coupling a gap in r²SCAN is usually too narrow, so it needn't be nearer the real one than the gap without."], "caution": "Some of these results are doubtful; see the notes after them.", "values": {"refractive_index_at_long_wavelengths": 1.57, "electronic_permittivity": 2.46, "refractive_index_at_589_nm": 1.6, "refractive_index_at_589_nm_by_polarisation": {"along b": 1.54, "perpendicular to the bc plane": 1.56, "along c": 1.68}, "birefringence_at_long_wavelengths": 0.098, "birefringence_at_589_nm": 0.14, "abbe_number": 25, "onset_of_direct_absorption_at_1_per_μm_eV": 3.66, "onset_above_band_gap_eV": 0.73, "onset_of_direct_absorption_at_10_per_μm_eV": 3.77, "direct_absorption_at_589_nm_per_μm": 0, "efficiency_of_an_ideal_solar_cell_0.5_μm_thick_by_direct_absorption_percent": 0.7}, "structure": {"cell": {"a": 9.494, "b": 6.921, "c": 7.804, "beta": 114.22}, "sites": [["Sr", "4e", 0, 0.4585, 0.25], ["Ir", "4a", 0, 0, 0], ["F", "4e", 0, 0.0863, 0.25], ["F", "8f", 0.0105, 0.2886, 0.9721], ["F", "8f", 0.229, 0.0237, 0.6176]], "relaxed_in": "r²SCAN", "starting_structure": "a calculated one from the Alexandria database"}, "ground_state": {"method": "r²SCAN", "program": "dft", "energy_above_hull_meV_per_atom": 94, "magnetic_order": "none"}, "notes_on_the_results": {"notes": ["Every transition is moved up by 1.60 eV, which makes the least direct gap 2.93 eV, as in HSE06. That is also its band gap.", "The transition across r²SCAN's least direct gap, at the zone-boundary point k = (1, 0, 0), is forbidden or nearly so: its Kane energy 2|p|²/m is under 0.01 eV. No transition at that point up to 3.0 eV higher has a mean Kane energy of 1 eV.", "Direct absorption that is under 1 per μm, but can still matter in a thick piece, begins at the least direct gap of 2.93 eV.", "Some polarisation reaches 1 per μm at 3.64 eV, but from 6.12 to 6.82 eV none does, and only at 7.33 eV do they all. The first polarisation lies at 5° from c and the last along b, 90° apart. In between, the strongest absorption falls back to 0.13 per μm, at 6.31 eV.", "Up to 10 eV, the mean ε₂, smoothed by 0.1 eV, has a peak of 1.1 at 3.9 eV.", "Sunlight (AM1.5G) offers 2.3 mA/cm² above the band gap of 2.93 eV, of which a film 500 nm thick on a mirror, with no reflection at its front, absorbs 0.3. With only the radiative loss of a perfect absorber with that gap, a film's efficiency would be 0.7%. That is as uncertain as the absorption near the edge.", "The shift exceeds the gap that it corrects, so the strength of the absorption near the edge is uncertain. If p, d or f levels of Ir form a band edge, spin–orbit coupling mixes them, which can brighten a weak or forbidden transition, though not one that parity forbids, and can shrink the spread between polarisations.", "Spin–orbit coupling, which is left out, narrows the least direct gap by 0.12 eV, and may move the onsets by as much.", "A weaker band lies below the main absorption, and the onset at 1 per μm may be either's."]}, "run_times": {"this_property": ["HSE06 single point with band energies (14 atoms, 75 k-points, bands at 7 k-points): 25 s on 16 vCPUs (AMD EPYC).", "r²SCAN single point with independent-particle optics (14 atoms, 75 k-points, 130 bands, k·p interpolation between the k-points): 66 s on 4 vCPUs (AMD EPYC).", "r²SCAN single point with independent-particle optics (14 atoms, 75 k-points, 1 k-point for the optics, 40 empty bands): 19 s on 4 vCPUs (AMD EPYC).", "Together these used 12 vCPU-minutes."]}}